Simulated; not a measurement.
{"formula": "Ca5V3O12(O2)", "space_group": "P6_3/m", "property": "electric field gradients and quadrupole couplings", "method": {"name": "r²SCAN", "program": "dft", "known_error": "In our tests on 74 crystals, none a known magnet or with a U, 83 quadrupole couplings lay typically 10% from the measured ones, but small ones can be far off, and in four salts with nearly degenerate d orbitals Fe's Mössbauer splittings were mostly 1.6 to 3 times too large."}, "notes": ["The gradients are for atoms at rest. Vzz is the tensor's principal value of largest size. A coupling is the size of eQVzz/h, for the isotope's tabulated quadrupole moment Q (Stone, IAEA, INDC(NDS)-0833, 2021). A site's number counts its element's sites in the structure's order.", "The gradients are those of the magnetic state, whose order, uneven filling of the orbitals or slight distortion can give a site a gradient or an asymmetry that the structure's symmetry forbids. Where it makes a site's atoms differ, the largest is given. An NQR line leaves out the hyperfine field of that order, which would split it.", "The remaining notes are on the crystal's structure and ground state.", "r²SCAN can give a metal moments that are too large, or that the real one lacks, and can choose the wrong order."], "caution": "Some of these results are doubtful; see the notes after them.", "values": {"sites": {"Ca1": {"Vzz_1e21_V_per_m2": -3.36, "asymmetry": 0.0, "isotope": "43Ca", "quadrupole_coupling_size_MHz": 3.31, "highest_NQR_line_MHz": 0.71}, "Ca2": {"Vzz_1e21_V_per_m2": -3.33, "asymmetry": 0.19, "isotope": "43Ca", "quadrupole_coupling_size_MHz": 3.28, "highest_NQR_line_MHz": 0.701}, "V": {"Vzz_1e21_V_per_m2": -2.48, "asymmetry": 0.59, "Vzz_axis": "at right angles to c (towards a neighbouring O)", "isotope": "51V", "quadrupole_coupling_size_MHz": 3.12, "highest_NQR_line_MHz": 0.645}, "O1": {"Vzz_1e21_V_per_m2": 21.1, "asymmetry": 0.0, "isotope": "17O", "quadrupole_coupling_size_MHz": 13.1, "highest_NQR_line_MHz": 3.92}, "O2": {"Vzz_1e21_V_per_m2": 0.94, "asymmetry": 0.91, "isotope": "17O", "quadrupole_coupling_size_MHz": 0.583, "highest_NQR_line_MHz": 0.157}, "O3": {"Vzz_1e21_V_per_m2": 1.72, "asymmetry": 0.37, "isotope": "17O", "quadrupole_coupling_size_MHz": 1.06, "highest_NQR_line_MHz": 0.311}, "O4": {"Vzz_1e21_V_per_m2": -1.61, "asymmetry": 0.47, "isotope": "17O", "quadrupole_coupling_size_MHz": 0.996, "highest_NQR_line_MHz": 0.287}}}, "structure": {"cell": {"a": 9.866, "c": 6.912}, "sites": [["Ca", "4f", "1/3", "2/3", 0.0026], ["Ca", "6h", 0.2527, 0.0149, 0.25], ["V", "6h", 0.4058, 0.3754, 0.25], ["O", "4e", 0, 0, 0.095], ["O", "6h", 0.1651, 0.6635, 0.25], ["O", "6h", 0.5287, 0.1366, 0.25], ["O", "12i", 0.0883, 0.3421, 0.5548]], "relaxed_in": "r²SCAN", "starting_structure": "a guess, made by putting other elements into another crystal's structure, and relaxing or resizing it with learned potentials"}, "ground_state": {"method": "r²SCAN", "program": "dft", "energy_above_hull_meV_per_atom": 0, "magnetic_order": "ferromagnetic", "kind_of_order_is_decided_in_this_method": false}, "notes_on_the_results": {"notes": ["By Löwdin's projections, V's d orbitals hold 3.31 electrons, and dxy + dx²−y² − (dxz + dyz)/2 − dz² is −0.03, with z along the axis of Vzz. These counts move charge from anions to cations, so they compare only between sites with like neighbours, and to about 0.03 electron. A positive imbalance makes Vzz more positive, but uneven p orbitals, which aren't counted, often outweigh it.", "At Ca1, Ca2, O1, O2, O3 and O4, a coarser mesh of k-points may change the gradient by up to a quarter, or by 0.04 × 10²¹ V/m² where it is small.", "Where the asymmetry is near 1, Vzz's sign and axis say little.", "The remaining notes are on the crystal's structure and ground state.", "The magnetic order is undecided, since the lowest states are too close to rank with confidence.", "The crystal's O₂ or O₃ groups have unpaired electrons, which r²SCAN spreads into a band. The superoxides of K, Rb and Cs are really insulators (Kováčik et al., 2012, arXiv:1206.1423), and this crystal may well be one too."]}, "run_times": {"this_property": ["r²SCAN single point with electric field gradients, 2 runs (44 atoms, spin-polarised): 60 s (150 k-points) and 91 s (216 k-points) on 16 vCPUs (AMD EPYC).", "r²SCAN single point (44 atoms, 288 k-points, spin-polarised): 2.4 min on 16 vCPUs (AMD EPYC).", "Together these used 79 vCPU-minutes."]}}